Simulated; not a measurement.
{"formula": "KAgLaCl5", "space_group": "C2/c", "property": "band gap", "method": {"name": "HSE06, without phonons or spin–orbit coupling, but for the values that name the coupling", "program": "dft"}, "notes": ["The change that spin–orbit coupling makes to the gap is from HSE06 made self-consistent with it."], "values": {"band_gap_eV": 5.04, "gap_type": "direct", "valence_top_at": "Γ", "conduction_bottom_at": "Γ", "least_direct_gap_eV": 5.04, "band_gap_with_spin_orbit_eV": 5.02, "least_direct_gap_with_spin_orbit_eV": 5.02}, "structure": {"cell": {"a": 8.555, "b": 12.234, "c": 9.788, "beta": 106.93}, "sites": [["K", "4e", 0, 0.3735, 0.25], ["Ag", "4e", 0, 0.6697, 0.25], ["La", "4a", 0, 0, 0], ["Cl", "4e", 0, 0.1121, 0.25], ["Cl", "8f", 0.1421, 0.1899, 0.6299], ["Cl", "8f", 0.1785, 0.4318, 0.9685]], "relaxed_in": "r²SCAN+rVV10", "starting_structure": "a calculated one from the Alexandria database"}, "ground_state": {"method": "r²SCAN+rVV10", "program": "dft", "energy_above_hull_meV_per_atom": 115, "band_gap_eV": 4.04, "magnetic_order": "none"}, "notes_on_the_results": {"on_the_method": {"known_error": "In our tests on ten ionic halides to which it gave 4 to 6 eV, HSE06 was 1.1 to 2.6 eV narrower than the measured band gap."}}, "run_times": {"this_property": ["HSE06 single point with band energies, 2 runs (16 atoms): 15 s (12 k-points, bands at 5 k-points) and 25 s (8 k-points, bands at 4 k-points) on 16 vCPUs (Intel Xeon).", "r²SCAN+SOC single point with band energies (16 atoms, 16 k-points, with a search for the band edges over many further k-points): 35 s on 16 vCPUs (Intel Xeon).", "HSE06+SOC single point (16 atoms, 8 k-points): 2.5 min on 16 vCPUs (Intel Xeon).", "r²SCAN single point (16 atoms, 3×3×3 k-mesh): 10 s on 4 vCPUs (Intel Xeon).", "r²SCAN single point (16 atoms, 96 k-points): 17 s on 16 vCPUs (Intel Xeon).", "r²SCAN single point with band energies (16 atoms, 3×3×3 k-mesh, bands at 55 k-points): 17 s on 16 vCPUs (Intel Xeon).", "r²SCAN single point with band energies (16 atoms, 3×3×3 k-mesh, bands at 18 k-points): 18 s on 4 vCPUs (Intel Xeon).", "Together these used 71 vCPU-minutes."]}}